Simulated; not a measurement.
{"formula": "Y6Ge2SbTe3", "space_group": "C2/m", "property": "electric field gradients and quadrupole couplings", "method": {"name": "r²SCAN+rVV10", "program": "dft", "known_error": "In our tests on 74 crystals, 83 quadrupole couplings of various elements lay typically 10% from the measured ones, and within 25% four times in five, though small ones can be far off."}, "notes": ["The gradients are for atoms at rest. Vzz is the tensor's principal value of largest size. A coupling is the size of eQVzz/h, for the isotope's tabulated quadrupole moment Q (Stone, IAEA, INDC(NDS)-0833, 2021). A site's number counts its element's sites in the structure's order.", "Spin–orbit coupling is left out, which can move the gradients at and beside Sb and Te. In our tests it moved some heavy elements' by next to nothing, and Bi's in Bi₂Se₃ by over half."], "caution": "Some of these results are doubtful; see the notes after them.", "values": {"sites": {"Y1": {"Vzz_1e21_V_per_m2": 1.13, "asymmetry": 0.77}, "Y2": {"Vzz_1e21_V_per_m2": 0.99, "asymmetry": 0.24}, "Y3": {"Vzz_1e21_V_per_m2": -1.1, "asymmetry": 0.25}, "Ge": {"Vzz_1e21_V_per_m2": 0.99, "asymmetry": 0.32, "isotope": "73Ge", "quadrupole_coupling_size_MHz": 4.69, "highest_NQR_line_MHz": 0.776}, "Sb": {"Vzz_1e21_V_per_m2": 1.67, "asymmetry": 0.56, "Vzz_axis": "at 61° to its shortest bond (to Y)", "isotope": "121Sb", "quadrupole_coupling_size_MHz": 21.9, "highest_NQR_line_MHz": 6.23}, "Te1": {"Vzz_1e21_V_per_m2": 1.22, "asymmetry": 1.0}, "Te2": {"Vzz_1e21_V_per_m2": 0.78, "asymmetry": 0.2}}}, "structure": {"cell": {"a": 18.8, "b": 4.27, "c": 8.648, "beta": 103.9}, "sites": [["Y", "4i", 0.1673, 0, 0.1089], ["Y", "4i", 0.1743, 0, 0.5671], ["Y", "4i", 0.4889, 0, 0.7497], ["Ge", "4i", 0.3324, 0, 0.6651], ["Sb", "2a", 0, 0, 0], ["Te", "2c", 0, 0, 0.5], ["Te", "4i", 0.3366, 0, 0.1664]], "relaxed_in": "r²SCAN+rVV10", "starting_structure": "a calculated one from the Alexandria database"}, "ground_state": {"method": "r²SCAN+rVV10", "program": "dft", "energy_above_hull_meV_per_atom": 0, "magnetic_order": "none"}, "notes_on_the_results": {"notes": ["By Löwdin's projections, Sb's p orbital along the axis of Vzz holds 1.35 electrons, and the two across it 1.33 each on average. These counts move charge from anions to cations, so they compare only between sites with like neighbours, and to about 0.03 electron. In our tests an imbalance of under 0.2 electron followed the gradient poorly.", "At Y1, Y2, Y3, Ge, Te1 and Te2, a coarser mesh of k-points may change the gradient by up to a quarter, or by 0.04 × 10²¹ V/m² where it is small.", "Where the asymmetry is near 1, Vzz's sign and axis say little."]}, "run_times": {"this_property": ["r²SCAN+rVV10 single point with electric field gradients, 2 runs (12 atoms): 17 s (288 k-points) and 30 s (600 k-points) on 16 vCPUs (AMD EPYC).", "r²SCAN+rVV10 single point (12 atoms, 288 k-points): 28 s on 16 vCPUs (AMD EPYC).", "Together these used 20 vCPU-minutes."]}}